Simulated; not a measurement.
{"formula": "MnSnO3", "space_group": "R3c", "property": "surface energy and band edges", "of": {"face": "(0 1 -1 2)", "terminations": ["O, with Mn at 0.27 Å beneath it as cut", "O, with Sn at 0.35 Å beneath it as cut"]}, "method": {"name": "r²SCAN+U (U = 1.7 eV on Mn) on a slab", "program": "dft"}, "notes": ["The cut breaks 6.6 Mn–O (2.11 Å) and 6.6 Sn–O (2.04 Å) bonds per nm², for the two new faces together.", "The slab's two sides differ, so its energy and stress are their means, and any pair of numbers is in the order of the terminations.", "With a U, the d or f electrons at a face may have several states, and no other was sought.", "The slab is bare and stoichiometric. A learned potential (PET-OMat) chose its cut.", "The values leave out spin–orbit coupling.", "The remaining notes are on the crystal's structure and ground state.", "In our tests on oxides of divalent Mn or Ni, the gap in r²SCAN with a U was mostly too narrow, by up to 1.8 eV.", "r²SCAN+U can choose the wrong magnetic order, or give one to a crystal that really has none."], "caution": "Some of these results are doubtful; see the notes after them.", "values": {"mean_surface_energy_J_per_m2": null, "ionisation_energy_eV": null, "electron_affinity_eV": null}, "structure": {"cell": {"a": 5.393, "c": 14.071}, "sites": [["Mn", "6a", 0, 0, 0], ["Sn", "6a", 0, 0, 0.2186], ["O", "18b", 0.0497, 0.3544, 0.2885]], "relaxed_in": "r²SCAN+U (U = 1.7 eV on Mn)", "starting_structure": "a calculated one from the Materials Cloud three-dimensional crystals database, as copied in the data set Massive Atomic Diversity", "slab": {"atoms": 50, "thickness_A": 19.5, "surface_cell": {"a": 5.39, "b": 5.63, "gamma": 90.0}}}, "ground_state": {"method": "r²SCAN+U", "program": "dft", "energy_above_hull_meV_per_atom": 14, "magnetic_order": "antiferromagnetic"}, "notes_on_the_results": {"notes": ["As cut, the slab has an electric field inside, from a polar cut or from charge that passes between its sides, and it wasn't relaxed. Another termination of this face needn't have one. Such a field tilts a slab's levels, and makes its energy depend on its thickness. So its figures are unreliable, and none is given as a value.", "The remaining notes are on the crystal's structure and ground state.", "Another structure of this formula, a measured one (COD 1004021) in space group R-3, lies 12 meV per atom below the crystal."], "on_the_method": {"known_error": "None applies, since it gives no value."}}, "run_times": {"this_property": ["The learned potential PET-OMat, first guess at the structure, which DFT may not use (10 atoms): 12 s on 4 vCPUs (AMD EPYC).", "The learned potential PET-OMat, screening and relaxations of candidate slabs, 4 runs (at most 96 atoms): from 69 s (1 face) to 3.9 min (13 faces) on 16 vCPUs, summing to 8.5 min.", "r²SCAN+U single point, 28 runs (spin-polarised): from 19 s (20 atoms, 72 k-points) to 21 min (100 atoms, 60 k-points, cell with vacuum) on 16 vCPUs (AMD EPYC), summing to 1.7 h.", "r²SCAN+U single point, 6 runs (10 atoms, spin-polarised): from 25 s (96 k-points) to 62 s (288 k-points) on 4 vCPUs, summing to 3.8 min.", "r²SCAN+U relaxation in a fixed cell, 11 runs (spin-polarised, cell with vacuum): from 30 s (50 atoms, 6 k-points, 7 steps) to 14 min (100 atoms, 28 k-points, 7 steps) on 16 vCPUs (AMD EPYC), summing to 37 min.", "r²SCAN+U single point with band energies, 2 runs (spin-polarised, cell with vacuum): 4.3 min (80 atoms, 15 k-points, bands at 22 k-points) and 8.9 min (50 atoms, 121 k-points, bands at 38 k-points) on 16 vCPUs (AMD EPYC).", "r²SCAN+U single point with band energies (10 atoms, 4×4×4 k-mesh, bands at 1 k-point, spin-polarised): 11 s on 4 vCPUs (Intel Xeon).", "HSE06 single point with band energies (10 atoms, 4×4×4 k-mesh, bands at 1 k-point, spin-polarised): 26 s on 16 vCPUs (AMD EPYC).", "HSE06 single point, 4 runs (spin-polarised, cell with vacuum): from 2.6 min (30 atoms, 16 k-points) to 13 min (60 atoms, 12 k-points) on 16 vCPUs (AMD EPYC), summing to 22 min.", "Together these used 49 vCPU-hours.", "These runs were for 5 cuts of its faces together."]}}